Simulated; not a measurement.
{"molecule": "RhOI2", "what": "The cross section and rate for the ionisation of diiodooxorhodium by electrons, with its polarisability, in the gas", "formula": "I2ORh", "about": "Each species is calculated as one molecule in vacuum, in its lowest form found. Molecules are chosen to fill series, and some have never been made.", "series": ["The ions of MOI2, in the gas", "The ions of Rh(O)X2, in the gas", "The ions of RhOIₙ, in the gas"], "method": {"structure": "The lowest form found of the neutral, a doublet, from starts that the learned potential OrbMol-v2 proposed. It was relaxed in ωB97X-D3(BJ), in PySCF.", "cross_section": "The binary-encounter-Bethe (BEB) model of Kim and Rudd (Phys. Rev. A 50, 3954), a formula with no fitted constant, on the binding and kinetic energies of Hartree–Fock orbitals from PySCF 2.15.1. Those are in def2-TZVP. The level with the largest share (90%) of the orbital that ωB97X-D3(BJ)'s ion lacks is moved to ωB97M-V's vertical ionisation energy, as is any that lies above that, and the others keep Hartree–Fock's energies, which are often too deep. The rates depend strongly on those levels, so they're rougher than the peak. It's the total over all the ions that a collision gives, but leaves out excitation followed by autoionisation. Orbitals of like energies are listed together. Atoms beyond Ne have that basis uncontracted, and SBKJC core potentials, after Huo and Kim (Chem. Phys. Lett. 319, 576). Ionisation from those cores is left out.", "on_G₀W₀'s_levels": "The same sum, on ωB97X-D3(BJ)'s orbitals in that basis, with their binding energies from PySCF's G₀W₀ (density-fitted, by analytic continuation), and with no level moved. Each estimates a band of the photoelectron spectrum, without spin–orbit coupling, though beyond about 20 eV a real band often breaks up into satellites. Levels that DFT puts deeper than 40 eV only keep DFT's energies, and are marked so. A level's make-up is Löwdin's, in the free atoms' orbitals. Each spin has levels of its own, which only roughly stand for the ion's multiplets.", "dipole_and_polarisability": "ωB97M-V without its VV10 term, in PySCF, with all electrons in x2c-TZVPPall and diffuse functions. The polarisability is the electronic part alone, from the dipole in small static fields."}, "checks_against_measurements": ["On 1 measured peak cross section of a transition metal's compound, BEB on Hartree–Fock's levels is off by 0.30 Å² (2.0%), but that is too few to judge. BEB on G₀W₀'s levels is off by 9.7%.", "The rates, and the cross sections away from the peak, aren't checked.", "On 23 measured first photoelectron bands of transition metals' compounds (mostly closed shells), G₀W₀ is off by a mean of 0.25 eV (2.6%) and at most 0.7 eV, which passes the limit of 5% that was set beforehand. Their deeper levels aren't checked.", "On 16 measured polarisabilities (of hydrides, halides, three metallocenes and OsO4), ωB97M-V is off by a mean of 0.31 Å³ (3.6%), which passes the limit of 6% that was set beforehand, as do its trends. It had no case like this one, so this counts as unchecked."], "vertical_ionisation_energy_eV": {"ωB97M-V": 9.37, "PBE0-D3(BJ)": 9.08, "r²SCAN-D4": 8.82, "B2GP-PLYP-D3(BJ)": 8.99, "CCSD(T)": 9.06}, "Hartree–Fock_orbitals_[binding_eV,kinetic_eV,electrons]": [[10.0, 21.0, 2, "moved to the ionisation energy"], [10.3, 14.6, 1], [10.4, 16.2, 1], [10.6, 18.4, 1], [10.6, 26.5, 1], [10.8, 14.3, 1], [11.1, 22.6, 1], [11.2, 16.4, 1], [12.0, 23.2, 1], [12.1, 26.7, 1], [13.0, 43.7, 1], [14.7, 59.4, 1], [14.8, 80.9, 1], [15.0, 68.3, 3], [15.4, 63.7, 1], [16.4, 54.3, 1], [17.6, 69.7, 1], [19.0, 61.5, 1], [19.2, 71.8, 1], [21.2, 67.7, 1], [24.5, 12.6, 2], [24.7, 11.4, 2], [34.2, 81.5, 1], [38.9, 87.9, 1], [67.7, 65.2, 4], [69.1, 64.9, 2], [105.7, 43.4, 2], [563.2, 794.6, 2]], "BEB_cross_section_Å²": {"10 eV": 0.122, "12 eV": 1.23, "15 eV": 3.64, "20 eV": 7.23, "30 eV": 11.6, "50 eV": 14.7, "70 eV": 15.1, "100 eV": 14.3, "200 eV": 11.1, "500 eV": 6.5, "1000 eV": 3.93}, "its_peak": {"eV": 64, "Å²": 15.1}, "BEB_rate_coefficient_for_Maxwellian_electrons_m³_per_s": {"kT = 2 eV": {"value": 6.1e-16, "with_the_methods'_highest_and_lowest_ionisation_energies": [6.1e-16, 7.1e-16]}, "kT = 3 eV": {"value": 4.6e-15, "with_the_methods'_highest_and_lowest_ionisation_energies": [4.6e-15, 5e-15]}, "kT = 5 eV": {"value": 2.7e-14, "with_the_methods'_highest_and_lowest_ionisation_energies": [2.7e-14, 2.8e-14]}, "kT = 10 eV": {"value": 1.2e-13, "with_the_methods'_highest_and_lowest_ionisation_energies": [1.2e-13, 1.3e-13]}}, "on_G₀W₀'s_levels": {"G₀W₀_levels_[binding_eV,kinetic_eV,electrons,make-up]": [[9.3, 28.0, 1, "84% I 5p"], [9.5, 26.9, 1, "85% I 5p"], [9.7, 37.8, 1, "71% I 5p"], [10.0, 16.4, 2, "95% I 5p"], [10.1, 38.3, 2, "52% I 5p, 32% Rh 4d"], [10.5, 15.2, 1, "93% I 5p"], [11.0, 22.5, 2, "79% I 5p"], [11.3, 58.8, 1, "36% Rh 4d, 35% O 2p"], [11.4, 31.9, 1, "65% I 5p, 27% O 2p"], [11.6, 37.0, 1, "57% I 5p, 30% O 2p"], [11.9, 61.6, 1, "84% Rh 4d"], [12.2, 63.3, 1, "85% Rh 4d"], [12.7, 47.9, 2, "57% Rh 4d, 36% I 5p"], [13.9, 60.9, 1, "52% O 2p, 46% Rh 4d"], [14.9, 57.9, 1, "46% Rh 4d, 44% O 2p"], [15.3, 59.4, 1, "48% O 2p, 44% Rh 4d"], [15.6, 68.7, 2, "53% O 2p, 40% Rh 4d"], [15.9, 72.4, 1, "54% O 2p, 35% Rh 4d"], [21.4, 12.1, 4, "91% I 5s"], [29.2, 84.6, 1, "83% O 2s"], [30.3, 86.2, 1, "85% O 2s"], [59.3, 65.7, 3, "100% Rh 4p", "DFT's"], [60.5, 65.2, 2, "98% Rh 4p", "DFT's"], [61.9, 64.9, 1, "97% Rh 4p", "DFT's"], [93.5, 44.0, 2, "98% Rh 4s", "DFT's"], [526.0, 793.9, 2, "100% O 1s", "DFT's"]], "BEB_cross_section_Å²": {"10 eV": 0.127, "12 eV": 1.53, "15 eV": 4.34, "20 eV": 8.38, "30 eV": 13.4, "50 eV": 16.8, "70 eV": 17.2, "100 eV": 16.3, "200 eV": 12.7, "500 eV": 7.38, "1000 eV": 4.46}, "its_peak": {"eV": 66, "Å²": 17.2}, "BEB_rate_coefficient_for_Maxwellian_electrons_m³_per_s": {"kT = 2 eV": 7.4e-16, "kT = 3 eV": 5.5e-15, "kT = 5 eV": 3.1e-14, "kT = 10 eV": 1.4e-13}, "agreement": "Its first level, at 9.29 eV, is 2% below ωB97M-V's vertical ionisation energy without its spin–orbit shift. Its peak is 14% above that on Hartree–Fock's levels, and its rate at kT = 3 eV is 19% above theirs."}, "in_ωB97M-V": {"dipole_moment_D": 0.38, "mean_polarisability_Å³": 17.4}, "atoms_in_ωB97X-D3(BJ)_Å": "Rh 0.000 0.000 0.000; O -0.490 0.500 -1.470; I -1.468 -0.038 1.999; I 2.296 -0.806 0.481", "run_times": ["ωB97X-D3(BJ) relaxations of a neutral species, with its vibrations, and its single points in four functionals and with spin–orbit coupling, and its ions at that structure, its Hartree–Fock orbitals and its dipole in small fields, in PySCF (4 atoms): 1,204 s on 8 vCPUs (AMD EPYC).", "ωB97X-D3(BJ) single points of a neutral and its cation, with the neutral's Hartree–Fock orbitals and G0W0 levels, in PySCF (4 atoms): 61 s on 4 vCPUs (AMD EPYC)."]}